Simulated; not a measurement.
{"formula": "BaGaAlO4", "space_group": "C2", "property": "Raman spectrum", "method": {"name": "harmonic modes at Γ, from force constants, Born charges and Raman tensors by perturbation theory in r²SCAN, with Placzek's formula for a powder's areas at 532 nm and 300 K, off resonance", "program": "The DFT code, with our own scripts for the modes, their symmetries and their areas", "known_error": "In our tests on 40 insulators, half of 110 measured Raman lines were met within 1.4%, and nine in ten within 7%; the line of largest area was the one that is measured strongest in 8 of 10 crystals (whose spectra we took from memory), and no efficiency was set against a measured one."}, "notes": ["Strongest means of largest area. Widths aren't calculated, and a narrow line may stand taller.", "Only a few kinds of bond are examined in naming a mode's motion, so it may also stretch others.", "Stability away from Γ wasn't calculated.", "The remaining notes are on the crystal's structure and ground state.", "The gap in r²SCAN is typically 20 to 30% too narrow, by our tests."], "caution": "The crystal's structure or ground state is in some doubt; see the notes after the results.", "values": {"lines_allowed_by_symmetry": 39, "strongest_line_cm-1": 450, "strongest_line_percent_of_area": 26, "strongest_line_efficiency_1e-9_per_cm_per_sr": 43, "total_efficiency_1e-9_per_cm_per_sr": 170, "lines": [{"frequency_cm-1": 65, "symmetry": "A", "area_percent_of_strongest": 30, "kinetic_energy_and_motion": "Ba 49%, O 36%"}, {"frequency_cm-1": 70, "symmetry": "B", "area_percent_of_strongest": 10, "kinetic_energy_and_motion": "Ba 56%, O 23%, Ga 19%"}, {"frequency_cm-1": 82, "symmetry": "B", "area_percent_of_strongest": 18, "kinetic_energy_and_motion": "O 67%, Al 16%"}, {"frequency_cm-1": 82, "symmetry": "A", "area_percent_of_strongest": 36, "kinetic_energy_and_motion": "Ba 64%, O 24%"}, {"frequency_cm-1": 88, "symmetry": "B", "area_percent_of_strongest": 5, "kinetic_energy_and_motion": "Ba 86%"}, {"frequency_cm-1": 119, "symmetry": "A", "area_percent_of_strongest": 19, "kinetic_energy_and_motion": "O 71%, Ba 18%"}, {"frequency_cm-1": 130, "symmetry": "B", "area_percent_of_strongest": 8, "kinetic_energy_and_motion": "O 51%, Ba 29%"}, {"frequency_cm-1": 132, "symmetry": "A", "area_percent_of_strongest": 6, "kinetic_energy_and_motion": "Ba 78%"}, {"frequency_cm-1": 141, "symmetry": "A", "area_percent_of_strongest": 9, "kinetic_energy_and_motion": "O 39%, Ba 38%, Al 19%"}, {"frequency_cm-1": 143, "symmetry": "B", "area_percent_of_strongest": 9, "kinetic_energy_and_motion": "O 48%, Ba 26%, Ga 23%"}, {"frequency_cm-1": 185, "symmetry": "A", "area_percent_of_strongest": 18, "kinetic_energy_and_motion": "O 62%, Ga 27%"}, {"frequency_cm-1": 214, "symmetry": "A", "area_percent_of_strongest": 3, "kinetic_energy_and_motion": "Ga 67%, O 21%"}, {"frequency_cm-1": 216, "symmetry": "B", "area_percent_of_strongest": 7, "kinetic_energy_and_motion": "O 56%, Ga 27%"}, {"frequency_cm-1": 224, "symmetry": "B", "area_percent_of_strongest": 8, "kinetic_energy_and_motion": "O 86%"}, {"frequency_cm-1": 245, "symmetry": "A", "area_percent_of_strongest": 6, "kinetic_energy_and_motion": "O 68%, Ga 29%"}, {"frequency_cm-1": 259, "symmetry": "B", "area_percent_of_strongest": 4, "kinetic_energy_and_motion": "Ga 60%, O 37%"}, {"frequency_cm-1": 277, "symmetry": "A", "area_percent_of_strongest": 6, "kinetic_energy_and_motion": "Ga 54%, O 44%"}, {"frequency_cm-1": 290, "symmetry": "B", "area_percent_of_strongest": 9, "kinetic_energy_and_motion": "O 73%, Ga 21%"}, {"frequency_cm-1": 330, "symmetry": "B", "area_percent_of_strongest": 6, "kinetic_energy_and_motion": "O 74%, Ga 15%"}, {"frequency_cm-1": 332, "symmetry": "A", "area_percent_of_strongest": 3, "kinetic_energy_and_motion": "O 83%"}, {"frequency_cm-1": 348, "symmetry": "B", "area_percent_of_strongest": 4, "kinetic_energy_and_motion": "O 88%"}, {"frequency_cm-1": 388, "symmetry": "A", "area_percent_of_strongest": 39, "kinetic_energy_and_motion": "O 88%"}, {"frequency_cm-1": 412, "symmetry": "A", "area_percent_of_strongest": 1, "kinetic_energy_and_motion": "O 54%, Al 45%"}, {"frequency_cm-1": 421, "symmetry": "B", "area_percent_of_strongest": 2, "kinetic_energy_and_motion": "O 60%, Al 39%"}, {"frequency_cm-1": 450, "symmetry": "A", "area_percent_of_strongest": 100, "kinetic_energy_and_motion": "O 90%"}, {"frequency_cm-1": 479, "symmetry": "B", "area_percent_of_strongest": 1, "kinetic_energy_and_motion": "O 56%, Al 25%, Ga 19%"}, {"frequency_cm-1": 496, "symmetry": "A", "area_percent_of_strongest": 4, "kinetic_energy_and_motion": "Al 49%, O 43%"}, {"frequency_cm-1": 507, "symmetry": "A", "area_percent_of_strongest": "<1", "kinetic_energy_and_motion": "O 74%, Ga 21%; stretches Ga–O"}, {"frequency_cm-1": 533, "symmetry": "B", "area_percent_of_strongest": 3, "kinetic_energy_and_motion": "O 63%, Ga 19%, Al 18%"}, {"frequency_cm-1": 628, "symmetry": "A", "area_percent_of_strongest": "<1", "kinetic_energy_and_motion": "Al 77%, O 22%; stretches Al–O"}, {"frequency_cm-1": 631, "symmetry": "B", "area_percent_of_strongest": "<1", "kinetic_energy_and_motion": "Al 71%, O 29%; stretches Al–O"}, {"frequency_cm-1": 669, "symmetry": "B", "area_percent_of_strongest": 5, "kinetic_energy_and_motion": "O 90%; stretches Ga–O"}, {"frequency_cm-1": 727, "symmetry": "A", "area_percent_of_strongest": 1, "kinetic_energy_and_motion": "O 89%; stretches Ga–O"}, {"frequency_cm-1": 736, "symmetry": "B", "area_percent_of_strongest": 1, "kinetic_energy_and_motion": "O 91%; stretches Ga–O"}, {"frequency_cm-1": 817, "symmetry": "A", "area_percent_of_strongest": 1, "kinetic_energy_and_motion": "O 73%, Al 27%; stretches Al–O"}, {"frequency_cm-1": 821, "symmetry": "B", "area_percent_of_strongest": "<1", "kinetic_energy_and_motion": "O 86%; stretches Al–O"}, {"frequency_cm-1": 830, "symmetry": "B", "area_percent_of_strongest": "<1", "kinetic_energy_and_motion": "O 83%, Al 16%; stretches Al–O and Ga–O"}, {"frequency_cm-1": 858, "symmetry": "B", "area_percent_of_strongest": "<1", "kinetic_energy_and_motion": "O 84%, Al 16%; stretches Al–O"}, {"frequency_cm-1": 865, "symmetry": "A", "area_percent_of_strongest": "<1", "kinetic_energy_and_motion": "O 83%; stretches Al–O and Ga–O"}], "optical_modes_by_where_symmetry_allows_them": {"Raman and infrared": "19A + 20B"}, "mean_electronic_permittivity": 3.03}, "structure": {"cell": {"a": 9.174, "b": 5.258, "c": 8.92, "beta": 91.87}, "sites": [["Ba", "4c", 0.008, 0, 0.2401], ["Ga", "4c", 0.1655, 0.4706, 0.5552], ["Al", "4c", 0.1669, 0.5218, 0.9451], ["O", "2a", 0, 0.6474, 0], ["O", "2b", 0, 0.2889, 0.5], ["O", "4c", 0.1657, 0.5812, 0.7508], ["O", "4c", 0.1794, 0.7488, 0.4356], ["O", "4c", 0.1829, 0.1938, 0.9804]], "relaxed_in": "r²SCAN", "starting_structure": "a calculated one from the Materials Project"}, "ground_state": {"method": "r²SCAN", "program": "dft", "energy_above_hull_meV_per_atom": 14, "magnetic_order": "none"}, "notes_on_the_results": {"notes": ["In the vibration at 450 cm⁻¹, with the largest move of an atom taken as 0.1 Å, the first-order changes of length include −0.01 to +0.02 Å for Al–O (1.75 to 1.76 Å long), 0.00 to +0.06 Å for Ga–O (1.82 to 1.85 Å long, and changing most at 1.84) and −0.09 to +0.01 Å for Ba–O (2.66 to 3.04 Å long, and changing most at 2.66).", "For the three strongest lines, the sites with at least 15% of the kinetic energy are: O4 (58%) and O2 (31%) in the A line at 450 cm⁻¹; O5 (49%), O3 (20%) and O1 (19%) in the A line at 388 cm⁻¹; Ba (64%) and O4 (18%) in the A line at 82 cm⁻¹. An element's sites are numbered in the structure's order.", "Polar modes are given at their transverse frequencies, with only the Raman area that is scattered within about 15 cm⁻¹ of those. Their longitudinal and oblique waves scatter at other frequencies, up to 893 cm⁻¹, and are left out of the lines, the total and the shares.", "The remaining notes are on the crystal's structure and ground state.", "The crystal's relaxation moved far from the starting structure."]}, "run_times": {"this_property": ["r²SCAN DFPT Γ-point phonons, permittivity and Born charges with their ground state (14 atoms, 50 k-points, further k-points of its own for the field's response): 39 s on 16 vCPUs (Intel Xeon).", "r²SCAN DFPT Raman tensors and χ⁽²⁾ with their ground state (14 atoms, 18 k-points, 75-point k-mesh for the density and further k-points of its own for the field's response): 60 s on 16 vCPUs (AMD EPYC).", "Together these used 26 vCPU-minutes."]}}